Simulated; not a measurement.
{"formula": "LaSiP3", "space_group": "P2_1/c", "property": "refractive index and optical absorption", "method": {"name": "r²SCAN by independent particles, moved to HSE06's gap, without excitons, local fields, phonons or spin–orbit coupling", "program": "dft", "known_error": "In our tests on 54 crystals with direct gaps over 1.2 eV, it missed the refractive index measured below the gap by 3% on average, while Abbe numbers were about a quarter too high, and absorption near the edge was often only half the measured."}, "notes": ["Local fields, which are strong in a molecule or a molecular ion, would lower the index most along its bonds, and can halve the birefringence. r²SCAN misplaces the f levels of La, so the transitions from or to them are unreliable.", "The onsets share the error of HSE06's gap. In our tests on 150 semiconductors to which it gave 1 to 4 eV, HSE06 missed the measured gap by 0.3 eV on average, and was up to about 1 eV too narrow in ionic ones.", "Coordinates of k are in the reciprocal axes of the conventional cell."], "caution": "Some of these results are doubtful; see the notes after them.", "structure": {"cell": {"a": 4.359, "b": 12.879, "c": 7.903, "beta": 93.63}, "sites": [["La", "4e", 0.1723, 0.1877, 0.0402], ["Si", "4e", 0.4724, 0.5542, 0.8199], ["P", "4e", 0.1601, 0.058, 0.4556], ["P", "4e", 0.3213, 0.71, 0.743], ["P", "4e", 0.3321, 0.526, 0.3986]], "relaxed_in": "r²SCAN", "starting_structure": "a calculated one from the Open Quantum Materials Database"}, "values": {"refractive_index_at_long_wavelengths": 3.27, "electronic_permittivity": 10.7, "refractive_index_at_589_nm": 3.81, "refractive_index_at_589_nm_by_polarisation": {"at 16° from c": 3.58, "along b": 3.87, "at 20° from a": 3.97}, "birefringence_at_long_wavelengths": 0.073, "birefringence_at_589_nm": 0.382, "abbe_number": null, "onset_of_direct_absorption_at_1_per_μm_eV": 1.7, "onset_above_band_gap_eV": 0.43, "onset_of_direct_absorption_at_10_per_μm_eV": 2.32, "direct_absorption_at_589_nm_per_μm": 6.7, "efficiency_of_an_ideal_solar_cell_0.5_μm_thick_by_direct_absorption_percent": 20.7}, "ground_state": {"method": "r²SCAN", "program": "dft", "energy_above_hull_meV_per_atom": 5, "magnetic_order": "none"}, "notes_on_the_results": {"notes": ["Every transition is moved up by 0.40 eV, which makes the least direct gap 1.58 eV, as in HSE06. The band gap in HSE06 is 1.27 eV, and without phonons nothing is absorbed between the two.", "The transition across r²SCAN's least direct gap, at a point near k = (0.3, 0, 0.18), is weak: its Kane energy 2|p|²/m is 0.32 eV, as a mean over polarisations. The first transition at that point whose mean Kane energy is 1 eV or more lies 1.33 eV higher.", "Some polarisation reaches 1 per μm at 1.61 eV, and at 1.77 eV all of them do, a spread of 0.16 eV.", "Up to 9 eV, the mean ε₂, smoothed, has a peak of 15 at 4.4 eV.", "Light of 589 nm lies above the direct gap, so the index there is the real part of a complex one, which we haven't tested and which can change fast with the wavelength. The mean index rises by 0.1900 from 656 to 486 nm, for an Abbe number of 14.8, which doesn't count, since the crystal absorbs at or near those wavelengths.", "Sunlight (AM1.5G) offers 36.7 mA/cm² above the band gap of 1.27 eV, of which a film 500 nm thick on a mirror, with no reflection at its front, absorbs 23.4. With only the radiative loss of a perfect absorber with that gap, a film's efficiency would be 20.7%. That counts only direct absorption. With so indirect a gap a real film also absorbs with a phonon's help, as silicon does, and could be far more efficient.", "The remaining notes are on the crystal's structure and ground state.", "The crystal lies 5 meV per atom above another structure of this formula, one from the Materials Project in space group Pna2_1.", "At its size, the gap in r²SCAN is typically 20 to 40% too narrow, by our tests, and can be under half the real one."]}, "run_times": {"this_property": ["HSE06 single point with band energies (20 atoms, 54 k-points, bands at 5 k-points): 3.5 min on 32 vCPUs (Intel Xeon).", "r²SCAN single point with independent-particle optics, 2 runs (20 atoms, 72 k-points): 15 s (1 k-point for the optics, 77 empty bands) and 4.1 min (131 empty bands) on 16 vCPUs (AMD EPYC).", "Together these used 3.0 vCPU-hours."]}}